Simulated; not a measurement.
{"subject": "A step of wet etching: the Si–Ge bond of Si(OH)F₂–GeH₃, attacked in water by OH⁻, with 3 further water molecules", "context": "The cluster is a free molecule that stands for one site of SiGe, with no lattice to hold it. The etchant is met in TMAH, KOH and ammonia baths. Clusters and etchants are crossed systematically, so this needn't be a workable etch, and one step's rate isn't a film's etch rate.", "cluster_smiles": "O[Si:1](F)(F)[GeH3:2]", "etchant_smiles": "[OH-:3]", "numbered_atoms": "1 is the centre, 2 leaves it, and 3 or an atom like it attacks. Protons on N, O, S and halogens are free to move, so the names are of the starting forms.", "total_charge": -1, "method": {"search": "A learned potential (OrbMol-v2), with a correction for the solvent that we fitted to DFT, searched at random for the complexes, intermediates and saddles, with protons passing directly or by way of the other molecules. It kept only paths on which the named etchant breaks the named bond, though a water may bind the centre too, and which leave the cluster's other bonds whole. So an attack by another of the molecules, on another bond or on a capping group may be faster. Most of that search ran on a quicker network that we taught to copy the potential, which then refined the lowest. All structures are closed shells, so no path by way of radicals, or of the solid's own electrons and holes, was searched.", "structures_and_vibrations": "B3LYP-D4 in PySCF, in a C-PCM continuum of water with SMD's radii (but at least 2 Å for metals), then converged the lowest candidates, followed each saddle downhill to both its ends by relaxations in short steps, and gave the vibrations, by differences of its forces. Its basis is def2-SVP on H to F, and def2-TZVP on heavier atoms without the main groups' f functions, with diffuse functions on N, chalcogens and halogens. Every structure, vibration and energy here is from DFT or beyond. ", "energies": "Final energies are single points by PySCF, in the def2-TZVPD basis with density fitting, in SMD's continuum of water at 25 °C, with SMD18's radii for Br and I and at least 2 Å for each metal. Elements past Kr have def2's scalar-relativistic core potentials, and there is no other relativity, no spin–orbit coupling and no counterpoise correction. The second continuum is C-PCM, with 1.2 times the van der Waals radii (1.32 Å for H, and at least 2.4 Å for metals) and no surface tensions. The values in a vacuum are on the same structures. There most ions with two or more negative charges don't bind their last electrons, which only the basis holds in. CCSD(T) is a composite estimate of its basis limit in a vacuum, with ωB97M-V's solvation energy added: Hartree–Fock in quadruple zeta, MP2's correlation extrapolated from triple and quadruple zeta (both by PySCF), and Psi4's DLPNO-CCSD(T) less its local MP2 in triple zeta, with its normal cut-offs, but for a tight one on pairs and looser ones on triples. The bases are jun-cc-pV(n+d)Z for H, B to F and Al to Cl, cc-pwCVnZ for the d block, and aug-cc-pwCVnZ less its highest diffuse shell for the heavier p block, with core potentials from Cu on. The d block's outer cores and the heavier p block's d shells are correlated, and other cores are frozen. On 14 small reactions of ours, the local approximation was 0.014 eV (0.6% of their mean size) from canonical CCSD(T) on average, and at most 0.04 eV (3%), and bound every complex a little too weakly.", "charges_and_bond_orders": "Charges, Wiberg's bond orders (both in intrinsic atomic orbitals) and frontier levels are ωB97M-V's in SMD. Atoms are numbered by their lines in that point's own structure, and angles are in degrees.", "free_energies": "A free energy adds to each method's energy the zero-point and thermal terms of a rigid rotor and harmonic oscillator, with Grimme's free-rotor entropy for soft modes, at 1 mol/L. Each state is the lowest arrangement that was found for it, with no symmetry number or entropy of conformers, so values are for one bond. Changes of conformer and of hydrogen bonds, the moves of protons away from an intermediate's centre or within the reactants' and products' complexes, and a metal's uptake of water are all taken to be fast.", "barriers_and_rates": "The barrier is the largest rise in free energy along the path, from the separate reactants, their complex, or any intermediate that is reached before that rise's top. B3LYP-D4, with estimated thermal terms, judges which minima off the path are so reached. But where such a minimum seemed deep enough to raise the barrier, and its way in lay within about 30 kJ/mol of that top, ωB97M-V at 25 °C settles it for all methods. Every method's barrier is along the path that is lowest by ωB97M-V, which needn't be its own lowest. Rates are Eyring's, with no tunnelling or recrossing. The continuum is that of pure water at 25 °C at every temperature, which is a rough stand-in for a hot or concentrated bath, and its own entropy is counted in the energy. Bringing molecules together costs a gas's entropy here, so a barrier from the separate reactants probably grows too fast with temperature, by roughly 15 kJ/mol in 100 K, and these rates give no reliable activation energy."}, "known_errors": "These calculations missed their check against measurements, in every method. On 31 measured rates of molecules in water, ωB97M-V's barriers are 13 kJ/mol (17%) off on average, which is over a hundredfold in rate. It orders 49 of 53 clearly different pairs of molecules' rates rightly, but its differences are about as far off as the measured ones are large. Against 19 etch rates of Si, Ge and their compounds, each taken as one site's barrier, it's 27 kJ/mol (30%) off, and orders only 16 of 21 clear pairs rightly, so it doesn't predict selectivities. Its 22 activation energies are 30 kJ/mol (51%) too low on average. No molecule tested an oxidation, fluoride's attack on Si, or any bond of Si or Ge but Si–O, and nothing tested HfO₂, ZrO₂, a low-k film or any III–V compound but AlN. For bonds of Ge, ωB97M-V rightly makes SiGe slower than Si in TMAH, but with a barrier 40 kJ/mol (46%) too high. That of Ge in H₂O₂ is 57 (83%) too high, which wrongly makes it slower than Si there, though it really etches far faster. Water's own path also runs in such a bath, so a barrier above water's doesn't mean that this etchant slows the step. In our own tests, three new searches in place of the one, with an earlier and less thorough way of following them up, moved 102 barriers by 4 kJ/mol (6%) on average, 13 of them by over 10, and by at most 26. Converging and vibrating the structures again in a triple-zeta basis on every atom moved 21 smaller cases' barriers by 1.2 kJ/mol (1.4%) on average, and by at most 4. The forces leave out the grid's response. Adding it, on a finer grid, moved 34 structures' free energies by 0.3 kJ/mol on average (0.4% of a typical barrier), and by at most 3.", "separate_reactants": {"about": "The zero of every level is the cluster alone at 1 mol/L, and the etchant together with its waters at 1 mol/L, each in the continuum.", "cluster": {"centre": "Si2", "centre's_charge": 1.66, "centre's_neighbours": [{"atoms": "Si2–Ge5", "group": "GeH₃, which leaves", "length_ang": 2.372, "bond_order": 0.93, "charge": 0.19}, {"atoms": "Si2–O1", "group": "OH", "length_ang": 1.623, "bond_order": 0.81, "charge": -0.9, "hydrogen_bonds_accepted": 0, "angle_from_the_leaving_atom": 111}, {"atoms": "Si2–F3", "group": "F", "length_ang": 1.617, "bond_order": 0.62, "charge": -0.59, "hydrogen_bonds_accepted": 0, "angle_from_the_leaving_atom": 112}, {"atoms": "Si2–F4", "group": "F", "length_ang": 1.617, "bond_order": 0.62, "charge": -0.59, "hydrogen_bonds_accepted": 0, "angle_from_the_leaving_atom": 112}], "highest_filled_eV": -10.792, "lowest_empty_eV": 0.798}, "etchant_with_its_waters": {"molecules": "OH⁻ + 3 H₂O", "highest_filled_eV": -9.85}}, "mechanism": "associative: the centre takes a new group, and the bond breaks afterwards", "lowest_path_found": [{"point": "the reactants' complex", "molecules": "GeSiH₃OF₂⁻ + 4 H₂O", "free_energy_at_25_C_kJ_per_mol": {"ωB97M-V": -32.2, "PBE0-D3(BJ)": -31.1, "r²SCAN-D4": -35.9, "LC-ωPBE-D3(BJ)": -26.3, "ωB97M-V in C-PCM": -39.5}, "energy_without_thermal_terms_by_ωB97M-V_kJ_per_mol": -101.7, "centre": "Si2", "centre's_charge": 1.63, "centre's_neighbours": [{"atoms": "Si2–Ge5", "group": "GeH₃, which leaves", "length_ang": 2.378, "bond_order": 0.89, "charge": 0.12}, {"atoms": "Si2–O1", "group": "O", "length_ang": 1.572, "bond_order": 1.01, "charge": -1.04, "hydrogen_bonds_accepted": 3, "angle_from_the_leaving_atom": 116}, {"atoms": "Si2–F3", "group": "F", "length_ang": 1.635, "bond_order": 0.59, "charge": -0.6, "hydrogen_bonds_accepted": 0, "angle_from_the_leaving_atom": 107}, {"atoms": "Si2–F4", "group": "F", "length_ang": 1.635, "bond_order": 0.59, "charge": -0.6, "hydrogen_bonds_accepted": 0, "angle_from_the_leaving_atom": 108}]}, {"point": "saddle 1", "what": "Between the two ends of its descents, Si2–O6 forms, H10 moves from O7 to O1 and H15 moves from O6 to O7.", "unstable_mode_per_cm": "587i", "that_mode_mostly_changes": ["O7–H15", "O6–H15"], "free_energy_at_25_C_kJ_per_mol": {"ωB97M-V": 17.3, "PBE0-D3(BJ)": 16.5, "r²SCAN-D4": 7.4, "LC-ωPBE-D3(BJ)": 21.4, "ωB97M-V in C-PCM": 8.2}, "energy_without_thermal_terms_by_ωB97M-V_kJ_per_mol": -48.6, "centre": "Si2", "centre's_charge": 1.63, "centre's_neighbours": [{"atoms": "Si2–Ge5", "group": "GeH₃, which leaves", "length_ang": 2.374, "bond_order": 0.9, "charge": 0.14}, {"atoms": "Si2–O1", "group": "OH", "length_ang": 1.629, "bond_order": 0.81, "charge": -0.94, "hydrogen_bonds_accepted": 0, "angle_from_the_leaving_atom": 123}, {"atoms": "Si2–F3", "group": "F", "length_ang": 1.633, "bond_order": 0.6, "charge": -0.6, "hydrogen_bonds_accepted": 0, "angle_from_the_leaving_atom": 117}, {"atoms": "Si2–F4", "group": "F", "length_ang": 1.661, "bond_order": 0.55, "charge": -0.63, "hydrogen_bonds_accepted": 0, "angle_from_the_leaving_atom": 100}, {"atoms": "Si2–O6", "group": "OH₂", "length_ang": 2.327, "bond_order": 0.21, "charge": -0.79, "hydrogen_bonds_accepted": 1, "angle_from_the_leaving_atom": 81}], "other_changing_bonds": [{"atoms": "O6–H15", "length_ang": 1.153, "bond_order": 0.49}, {"atoms": "O7–H15", "length_ang": 1.278, "bond_order": 0.37}]}, {"point": "intermediate 1", "what": "an adduct", "molecules": "GeSiH₅O₂F₂⁻ + 3 H₂O", "free_energy_at_25_C_kJ_per_mol": {"ωB97M-V": -53.2, "PBE0-D3(BJ)": -45.5, "r²SCAN-D4": -51.5, "LC-ωPBE-D3(BJ)": -46.1, "ωB97M-V in C-PCM": -62.2}, "energy_without_thermal_terms_by_ωB97M-V_kJ_per_mol": -131.0, "centre": "Si2", "centre's_charge": 1.64, "centre's_neighbours": [{"atoms": "Si2–Ge5", "group": "GeH₃, which leaves", "length_ang": 2.396, "bond_order": 0.85, "charge": 0.1}, {"atoms": "Si2–O1", "group": "OH", "length_ang": 1.687, "bond_order": 0.69, "charge": -0.88, "hydrogen_bonds_accepted": 1, "angle_from_the_leaving_atom": 121}, {"atoms": "Si2–F3", "group": "F", "length_ang": 1.752, "bond_order": 0.46, "charge": -0.67, "hydrogen_bonds_accepted": 0, "angle_from_the_leaving_atom": 88}, {"atoms": "Si2–F4", "group": "F", "length_ang": 1.732, "bond_order": 0.46, "charge": -0.63, "hydrogen_bonds_accepted": 1, "angle_from_the_leaving_atom": 92}, {"atoms": "Si2–O9", "group": "OH", "length_ang": 1.69, "bond_order": 0.68, "charge": -0.88, "hydrogen_bonds_accepted": 1, "angle_from_the_leaving_atom": 121}]}, {"point": "saddle 2", "what": "Between the two ends of its descents, Si2–Ge5 breaks.", "unstable_mode_per_cm": "116i", "that_mode_mostly_changes": ["Si2–Ge5"], "free_energy_at_25_C_kJ_per_mol": {"ωB97M-V": -23.4, "PBE0-D3(BJ)": -15.8, "r²SCAN-D4": -23.2, "LC-ωPBE-D3(BJ)": 1.5, "ωB97M-V in C-PCM": -33.5}, "energy_without_thermal_terms_by_ωB97M-V_kJ_per_mol": -94.6, "centre": "Si2", "centre's_charge": 1.95, "centre's_neighbours": [{"atoms": "Si2–Ge5", "group": "GeH₃, which leaves", "length_ang": 3.123, "bond_order": 0.26, "charge": -0.33}, {"atoms": "Si2–O1", "group": "OH", "length_ang": 1.648, "bond_order": 0.73, "charge": -0.89, "hydrogen_bonds_accepted": 1, "angle_from_the_leaving_atom": 81}, {"atoms": "Si2–F3", "group": "F", "length_ang": 1.636, "bond_order": 0.58, "charge": -0.61, "hydrogen_bonds_accepted": 0, "angle_from_the_leaving_atom": 174}, {"atoms": "Si2–F4", "group": "F", "length_ang": 1.616, "bond_order": 0.61, "charge": -0.58, "hydrogen_bonds_accepted": 0, "angle_from_the_leaving_atom": 79}, {"atoms": "Si2–O9", "group": "OH", "length_ang": 1.613, "bond_order": 0.81, "charge": -0.93, "hydrogen_bonds_accepted": 0, "angle_from_the_leaving_atom": 87}]}, {"point": "intermediate 2", "what": "an intermediate with the bond broken and a new group on the centre", "molecules": "SiH₂O₂F₂ + GeH₃⁻ + 3 H₂O", "free_energy_at_25_C_kJ_per_mol": {"ωB97M-V": -49.1, "PBE0-D3(BJ)": -47.0, "r²SCAN-D4": -56.0, "LC-ωPBE-D3(BJ)": -25.9, "ωB97M-V in C-PCM": -64.5}, "energy_without_thermal_terms_by_ωB97M-V_kJ_per_mol": -112.2, "centre": "Si2", "centre's_charge": 2.05, "centre's_neighbours": [{"atoms": "Si2–Ge5", "group": "GeH₃, which leaves", "length_ang": 4.2, "bond_order": 0, "charge": -0.34}, {"atoms": "Si2–O1", "group": "OH", "length_ang": 1.599, "bond_order": 0.84, "charge": -0.95, "hydrogen_bonds_accepted": 0, "angle_from_the_leaving_atom": 79}, {"atoms": "Si2–F3", "group": "F", "length_ang": 1.605, "bond_order": 0.63, "charge": -0.58, "hydrogen_bonds_accepted": 0, "angle_from_the_leaving_atom": 107}, {"atoms": "Si2–F4", "group": "F", "length_ang": 1.606, "bond_order": 0.63, "charge": -0.59, "hydrogen_bonds_accepted": 0, "angle_from_the_leaving_atom": 143}, {"atoms": "Si2–O9", "group": "OH", "length_ang": 1.611, "bond_order": 0.79, "charge": -0.92, "hydrogen_bonds_accepted": 1, "angle_from_the_leaving_atom": 43}], "imaginary_modes_counted_as_real_per_cm": ["19i"]}, {"point": "saddle 3", "what": "Between the two ends of its descents, H20 moves from O9 to Ge5.", "unstable_mode_per_cm": "1142i", "that_mode_mostly_changes": ["O9–H20", "Ge5–H20"], "free_energy_at_25_C_kJ_per_mol": {"ωB97M-V": -42.9, "PBE0-D3(BJ)": -44.2, "r²SCAN-D4": -58.0, "LC-ωPBE-D3(BJ)": -25.9, "ωB97M-V in C-PCM": -56.8}, "energy_without_thermal_terms_by_ωB97M-V_kJ_per_mol": -98.7, "centre": "Si2", "centre's_charge": 2.02, "centre's_neighbours": [{"atoms": "Si2–Ge5", "group": "GeH₃, which leaves", "length_ang": 4.136, "bond_order": 0, "charge": -0.14}, {"atoms": "Si2–O1", "group": "OH", "length_ang": 1.613, "bond_order": 0.8, "charge": -0.95, "hydrogen_bonds_accepted": 0, "angle_from_the_leaving_atom": 79}, {"atoms": "Si2–F3", "group": "F", "length_ang": 1.616, "bond_order": 0.61, "charge": -0.59, "hydrogen_bonds_accepted": 0, "angle_from_the_leaving_atom": 138}, {"atoms": "Si2–F4", "group": "F", "length_ang": 1.612, "bond_order": 0.61, "charge": -0.59, "hydrogen_bonds_accepted": 0, "angle_from_the_leaving_atom": 116}, {"atoms": "Si2–O9", "group": "OH", "length_ang": 1.591, "bond_order": 0.88, "charge": -0.99, "hydrogen_bonds_accepted": 1, "angle_from_the_leaving_atom": 40}], "other_changing_bonds": [{"atoms": "Ge5–H20", "length_ang": 1.87, "bond_order": 0.52}, {"atoms": "O9–H20", "length_ang": 1.222, "bond_order": 0.4}]}, {"point": "the products' complex", "molecules": "SiH₃O₃F₂⁻ + GeH₄ + 2 H₂O", "free_energy_at_25_C_kJ_per_mol": {"ωB97M-V": -149.4, "PBE0-D3(BJ)": -125.8, "r²SCAN-D4": -142.8, "LC-ωPBE-D3(BJ)": -138.8, "ωB97M-V in C-PCM": -152.1}, "energy_without_thermal_terms_by_ωB97M-V_kJ_per_mol": -223.0, "centre": "Si2", "centre's_charge": 1.95, "centre's_neighbours": [{"atoms": "Si2–Ge5", "group": "GeH₄, which leaves", "length_ang": 4.401, "bond_order": 0, "charge": 0.39}, {"atoms": "Si2–O1", "group": "OH", "length_ang": 1.687, "bond_order": 0.66, "charge": -0.88, "hydrogen_bonds_accepted": 1}, {"atoms": "Si2–F3", "group": "F", "length_ang": 1.694, "bond_order": 0.49, "charge": -0.66, "hydrogen_bonds_accepted": 0}, {"atoms": "Si2–F4", "group": "F", "length_ang": 1.741, "bond_order": 0.47, "charge": -0.67, "hydrogen_bonds_accepted": 0}, {"atoms": "Si2–O7", "group": "OH", "length_ang": 1.685, "bond_order": 0.67, "charge": -0.9, "hydrogen_bonds_accepted": 1}, {"atoms": "Si2–O9", "group": "OH", "length_ang": 1.676, "bond_order": 0.71, "charge": -0.93, "hydrogen_bonds_accepted": 0}]}], "barrier": {"at_25_C_kJ_per_mol": {"ωB97M-V": 49.5, "PBE0-D3(BJ)": 47.6, "r²SCAN-D4": 43.3, "LC-ωPBE-D3(BJ)": 47.7, "ωB97M-V in C-PCM": 47.7}, "range_over_the_methods_kJ_per_mol": 6.2, "that_range_as_percent_of_ωB97M-V's_barrier": 13, "by_ωB97M-V_it_runs": "from the reactants' complex to saddle 1", "its_parts_by_ωB97M-V_kJ_per_mol": {"energy_in_a_vacuum": 54.7, "the_continuum": -1.7, "zero_point_energy": -9.9, "thermal_enthalpy": -5.0, "minus_T_times_entropy": 11.4}, "the_same_rise_by_the_structures'_B3LYP-D4_kJ_per_mol": 56.1}, "rates": [{"celsius": 25, "barrier_by_ωB97M-V_kJ_per_mol": 49.5, "log10_of_the_rate_per_second_with_1_mol_per_L_of_etchant": {"ωB97M-V": 4.1, "PBE0-D3(BJ)": 4.4, "r²SCAN-D4": 5.2, "LC-ωPBE-D3(BJ)": 4.4, "ωB97M-V in C-PCM": 4.4}, "log10_of_the_dilute_rate_constant_from_the_separate_reactants_by_ωB97M-V_L_per_mol_s": 9.8}, {"celsius": 80, "barrier_by_ωB97M-V_kJ_per_mol": 51.1, "log10_of_the_rate_per_second_with_1_mol_per_L_of_etchant": {"ωB97M-V": 5.3, "PBE0-D3(BJ)": 5.6, "r²SCAN-D4": 6.2, "LC-ωPBE-D3(BJ)": 5.6, "ωB97M-V in C-PCM": 5.6}}], "net_reaction": {"about": "That bond's reaction with the neutral reagent, between separate molecules in the continuum with no explicit water, each at 1 mol/L but for water, which is pure. Against eight measured equilibria, ωB97M-V's net reactions are 28 kJ/mol (109%) too favourable for the four in which HF replaces a borate's OH, and 6 (47%) off on average for the rest.", "smiles": "O + O[Si](F)(F)[GeH3] >> O[Si](O)(F)F + [GeH4]", "free_energy_at_25_C_kJ_per_mol": {"ωB97M-V": -108.0, "PBE0-D3(BJ)": -95.1, "r²SCAN-D4": -109.6, "LC-ωPBE-D3(BJ)": -99.6, "CCSD(T)": -108.0, "ωB97M-V in C-PCM": -114.9}, "energy_without_thermal_terms_by_ωB97M-V_kJ_per_mol": -91.2}, "starts_in_the_search": 9077, "series": ["Si–GeH₃, with OH or F on the centre, in which what changes is the number of F groups on the centre", "Si(OH)F₂–GeH₃ with each etchant"], "structures_ang": {"the separate cluster": ["O -0.766 1.639 -0.743", "Si 0.452 0.703 -0.219", "F 1.569 0.578 -1.382", "F 1.257 1.480 0.949", "Ge -0.346 -1.411 0.504", "H -0.629 2.544 -1.069", "H 0.843 -2.242 1.009", "H -1.022 -2.110 -0.685", "H -1.358 -1.182 1.636"], "the reactants' complex": ["O 0.456 0.278 -0.187", "Si 1.619 0.773 0.746", "F 3.032 0.025 0.403", "F 2.019 2.330 0.443", "Ge 1.252 0.568 3.087", "O -2.288 -1.057 -2.145", "O 0.438 -1.783 -1.891", "O -0.843 1.546 -2.223", "O -2.049 -0.288 0.566", "H 0.529 -1.019 -1.257", "H 0.021 1.394 3.508", "H 2.466 1.055 3.903", "H 0.986 -0.908 3.448", "H -1.372 -1.409 -2.199", "H -2.370 -0.831 -1.191", "H 0.981 -1.539 -2.655", "H -0.305 1.181 -1.476", "H -1.459 0.813 -2.408", "H -2.019 -1.048 1.165", "H -1.094 -0.081 0.364"], "saddle 1": ["O -1.635 -1.591 -0.753", "Si -2.028 -0.506 0.398", "F -2.937 0.745 -0.124", "F -3.293 -1.348 1.070", "Ge -0.707 -0.138 2.336", "O -0.355 0.821 -0.527", "O 0.386 -0.778 -2.182", "O 2.963 -0.512 -1.356", "O 2.089 1.530 0.458", "H -0.872 -1.380 -1.382", "H -1.307 -0.833 3.580", "H -0.592 1.368 2.642", "H 0.715 -0.693 2.122", "H -0.781 1.595 -0.924", "H 0.032 0.159 -1.388", "H 0.168 -0.513 -3.087", "H 2.055 -0.659 -1.732", "H 2.812 0.190 -0.689", "H 2.121 1.229 1.378", "H 1.167 1.314 0.160"], "intermediate 1": ["O 1.052 0.939 -1.263", "Si -0.124 1.136 -0.069", "F -0.973 2.307 -1.058", "F 0.710 -0.028 0.905", "Ge 0.094 2.819 1.622", "O 1.851 -1.634 -2.066", "O -1.688 -2.626 -0.156", "O 1.029 -2.727 0.428", "O -1.464 0.107 -0.110", "H -1.635 -1.639 -0.111", "H 0.832 4.073 1.087", "H -1.290 3.331 2.097", "H 0.853 2.383 2.900", "H 1.592 -0.718 -1.823", "H 1.619 -2.149 -1.264", "H -2.264 -2.880 0.580", "H 0.074 -2.874 0.236", "H 1.036 -1.793 0.717", "H -2.204 0.475 -0.614", "H 0.899 1.499 -2.039"], "saddle 2": ["O -2.069 -0.030 0.477", "Si -1.110 -0.292 1.792", "F -2.076 -1.391 2.524", "F -1.166 0.823 2.961", "Ge 0.495 2.044 0.480", "O 2.331 -0.923 0.093", "O -1.436 -1.827 -1.655", "O 0.919 -0.474 -2.208", "O 0.246 -1.161 1.714", "H -1.744 0.722 -0.049", "H 0.140 3.583 0.695", "H 1.994 2.129 1.009", "H 0.863 2.179 -1.072", "H -1.807 -1.284 -0.930", "H -2.095 -1.781 -2.365", "H 1.886 -0.783 -0.782", "H 0.063 -0.942 -2.051", "H 2.814 -0.097 0.257", "H 0.731 0.460 -2.009", "H 1.021 -0.955 1.118"], "intermediate 2": ["O -0.594 1.626 -1.648", "Si -1.643 1.596 -0.442", "F -2.118 3.109 -0.194", "F -3.003 0.852 -0.860", "Ge 1.991 1.070 1.595", "O 1.227 -0.209 -1.787", "O -0.153 -2.474 -1.217", "O -1.476 -1.877 1.108", "O -1.159 0.903 0.930", "H 1.813 -0.027 -1.027", "H 2.865 0.454 0.398", "H 2.852 2.405 1.717", "H 2.760 0.277 2.744", "H 0.120 0.906 -1.725", "H 0.773 -1.065 -1.566", "H 0.403 -3.250 -1.046", "H -2.422 -2.082 1.062", "H -0.640 -2.313 -0.370", "H -0.166 0.994 1.208", "H -1.430 -0.895 1.118"], "saddle 3": ["O -1.136 1.678 1.313", "Si -1.134 0.194 1.943", "F -2.558 -0.515 1.655", "F -1.177 0.412 3.540", "Ge 2.622 0.324 0.218", "O -0.526 -2.449 -0.595", "O -1.557 -0.443 -2.152", "O -0.443 1.861 -1.220", "O 0.037 -0.787 1.499", "H -0.869 1.786 0.348", "H 2.384 1.364 -0.954", "H 3.670 1.146 1.063", "H 3.600 -0.662 -0.529", "H -1.201 -1.194 -1.613", "H -2.510 -0.436 -1.972", "H -0.283 -1.914 0.200", "H 0.520 1.715 -1.226", "H 0.317 -2.770 -0.949", "H -0.830 1.029 -1.600", "H 1.074 -0.338 1.031"], "the products' complex": ["O -1.334 0.732 -0.340", "Si -0.594 1.382 1.030", "F -1.605 0.432 2.003", "F 0.443 2.353 0.023", "Ge 1.747 -0.568 -2.146", "O 0.486 -2.216 1.427", "O 0.744 0.584 1.672", "O -1.688 -1.985 -0.379", "O -1.207 2.760 1.760", "H -0.941 1.036 -1.171", "H 2.860 -0.772 -3.191", "H 2.371 -0.112 -0.818", "H 0.769 0.506 -2.653", "H 1.580 0.858 1.266", "H -0.816 3.576 1.417", "H 0.994 -1.892 -1.940", "H 0.624 -1.254 1.566", "H -1.621 -0.998 -0.383", "H -2.537 -2.174 0.046", "H -0.276 -2.246 0.810"]}, "run_times": ["search by a learned potential (OrbMol-v2) plus a model of solvation, 2 runs (11 to 20 atoms): 298 to 1,115 s each on 16 vCPUs (AMD EPYC).", "convergence of saddles, with the descents to their ends, by B3LYP-D4 in C-PCM water, in PySCF, 3 runs (20 atoms): 459 to 599 s each on 8 vCPUs (AMD EPYC, Intel Xeon).", "relaxation of the lowest candidates by B3LYP-D4 in C-PCM water, in PySCF, 4 runs (20 atoms): 305 to 388 s each on 8 vCPUs (AMD EPYC).", "vibrations by B3LYP-D4 in C-PCM water, in PySCF, 7 runs (20 atoms): 286 to 553 s each on 16 vCPUs (AMD EPYC).", "search by a learned potential (OrbMol-v2) plus a model of solvation, 4 runs (3 to 9 atoms): 10 to 170 s each on 4 vCPUs (AMD EPYC).", "relaxation of the lowest candidates by B3LYP-D4 in C-PCM water, in PySCF, 5 runs (3 to 11 atoms): 17 to 116 s each on 4 vCPUs (AMD EPYC, Intel Xeon).", "vibrations by B3LYP-D4 in C-PCM water, in PySCF, 5 runs (3 to 11 atoms): 7 to 112 s each on 4 vCPUs (AMD EPYC).", "def2-TZVPD single points in PySCF, in four functionals in SMD water, and in ωB97M-V also in C-PCM and a vacuum, 12 runs (3 to 20 atoms): 18 to 548 s each on 4 vCPUs (AMD EPYC, Intel Xeon)."]}